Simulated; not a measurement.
{"formula": "RbMnRu2O8", "space_group": "P-1", "property": "magnetic ground state among collinear orders", "method": {"name": "r²SCAN", "program": "dft", "known_error": "On insulators without a U in our tests, it told rightly whether a magnet has a net moment or is an antiferromagnet in 124 of 135, missed measured ordered moments by 0.4 μB on average, and gave an order to 9 of 22 that really have none. Its competing phases and elements may have used any of our builds. Put on one zero, their energies agreed within 0.13 meV per atom in nine of ten, but about one magnetic run in fifty ended in another state."}, "notes": ["The moments are spins alone, and a site's is that within a sphere whose radius is about 0.4 of its atom's shortest bond. That holds only a third to three quarters of a 4d or 5d ion's spin.", "A label such as O2 counts that element's sites, in the structure's order."], "caution": "Some of these results are doubtful; see the notes after them.", "values": {"magnetic_order": "antiferromagnetic", "kind_of_order_is_decided_in_this_method": true, "net_moment_μB_per_formula_unit": 0.0, "site_moments_μB": {"Mn": [3.07, -3.07], "Ru": [0.62, -0.62], "O2": [0.18, -0.18], "O4": [0.18, -0.18], "O1": [0.07, -0.07], "O3": [0.13, -0.13]}, "list_of_orders": [{"order": "the ground state's order (spins opposed in all of the Mn–Ru pairs at 3.39 Å, half at 3.49 Å and all of the Ru–Ru pairs at 4.89 Å)", "energy_meV_per_magnetic_atom": -132}, {"order": "spins opposed in all of the Mn–Ru pairs at 3.39 Å, half at 3.49 Å and none of the Ru–Ru pairs at 4.89 Å", "energy_meV_per_magnetic_atom": -131}, {"order": "spins opposed in none of the Mn–Ru pairs at 3.39 Å, all at 3.49 Å and all of the Ru–Ru pairs at 4.89 Å", "energy_meV_per_magnetic_atom": -112}, {"order": "Mn opposed to Ru (spins opposed in all of the Mn–Ru pairs at 3.39 Å, all at 3.49 Å and none of the Ru–Ru pairs at 4.89 Å)", "energy_meV_per_magnetic_atom": -109}, {"order": "parallel spins", "energy_meV_per_magnetic_atom": 0}]}, "structure": {"cell": {"a": 4.953, "b": 5.041, "c": 8.169, "alpha": 82.17, "beta": 83.25, "gamma": 70.14}, "sites": [["Rb", "1a", 0, 0, 0], ["Mn", "1b", 0, 0, 0.5], ["Ru", "2i", 0.396, 0.3921, 0.297], ["O", "2i", 0.2253, 0.7706, 0.6806], ["O", "2i", 0.2291, 0.2361, 0.4733], ["O", "2i", 0.2717, 0.7579, 0.3228], ["O", "2i", 0.308, 0.3373, 0.1095]], "relaxed_in": "r²SCAN", "starting_structure": "a calculated one from the Alexandria database"}, "ground_state": {"method": "r²SCAN", "program": "dft", "energy_above_hull_meV_per_atom": 147}, "notes_on_the_results": {"notes": ["By their coarse meshes of k-points, the list's energies can be several meV off.", "The crystal's relaxation began in space group C2/m with 12 atoms in the primitive cell, and didn't keep that symmetry.", "Spins are opposed in all of the Mn–Ru pairs at 3.39 Å and in none at 3.44 Å. The spins form alternating (100) layers, 1.0 to 1.8 Å apart.", "This is the lowest state found from 25 collinear starts. The list's distances and energies, per Mn or Ru atom, are from rougher runs with fewer k-points, on one structure close to the final one. With the two compared states relaxed and with the full k-points, this state lies 159 meV per Mn or Ru atom below parallel spins. The list leaves out further states, from −56 up. In the list, the states at −109 and 0 are metals.", "Without a U, the gap in r²SCAN of a compound with moments on an open d shell can be several times too narrow.", "The ground state leaves out spin–orbit coupling, which is strong on Ru, and can change or remove the moments, and with them the order and any gap."]}}